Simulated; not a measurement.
{"formula": "CrAl3", "space_group": "Pm-3m", "property": "plasma frequency and Fermi velocity", "method": {"name": "r²SCAN", "program": "The DFT code and BoltzTraP2 26.3.1", "known_error": "In our tests on 28 metals, its plasma frequencies missed the measured ones by 13% in the median and were mostly too high, most of all in the magnets Fe and FeSn, at 1.7 and 2.6 times the measured."}, "notes": ["BoltzTraP2 interpolated the bands from 140 irreducible k-points. The sums over the Fermi surface are at 300 K, without spin–orbit coupling. The plasma frequency is Drude's, unscreened. All electrons are taken to have one mean free path λ, which isn't calculated. Correlations that make electrons heavier are left out.", "These are the figures of the magnetic order that is given, and can change much with that order.", "The remaining notes are on the crystal's structure and ground state.", "r²SCAN puts the magnetic metals Cr, Fe and Co too low in energy beside many of their compounds, so one that has been made can seem unstable, most of all where that element is among its competing phases.", "r²SCAN can give a metal moments that are too large, or that the real one lacks, and can choose the wrong order."], "caution": "The crystal's structure or ground state is in some doubt; see the notes after the results.", "structure": {"cell": {"a": 3.895}, "sites": [["Cr", "1a", 0, 0, 0], ["Al", "3c", 0, 0.5, 0.5]], "relaxed_in": "r²SCAN", "starting_structure": "a calculated one from the Open Quantum Materials Database"}, "values": {"plasma_frequency_eV": 5.5, "rms_fermi_velocity_1e5_m_per_s": 7.37, "resistivity_times_mean_free_path_1e-16_ohm_m2": 12.9, "spin_polarisation_of_current_percent": -15}, "ground_state": {"method": "r²SCAN", "program": "dft", "energy_above_hull_meV_per_atom": 35, "magnetic_order": "ferromagnetic"}, "notes_on_the_results": {"notes": ["The mean plasma frequency is 3.58 eV for the majority spin and 4.17 eV for the minority spin, which add in squares. In these sums the two spins have 0.17 and 0.15 states per eV and atom, with root-mean-square velocities of 6.62 and 8.13 × 10⁵ m/s. With one relaxation time, the current's spin polarisation is 15%, in favour of the minority spin.", "The remaining notes are on the crystal's structure and ground state.", "The crystal lies 35 meV per atom above another structure of this formula, one from the Materials Project in space group I4/mmm."]}, "run_times": {"this_property": ["r²SCAN single point with band energies, 3 runs (4 atoms, 3,456 k-points, spin-polarised): from 12 s (bands at 60 k-points) to 14 s (bands at 140 k-points) on 4 vCPUs (Intel Xeon), summing to 39 s.", "BoltzTraP2, band interpolation and Boltzmann transport, 2 runs (4 atoms, 6 bands): 8 s (60 irreducible k-points) and 10 s (140 irreducible k-points) on 4 vCPUs (AMD EPYC).", "Together these used 3.8 vCPU-minutes."]}}